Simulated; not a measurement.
{"formula": "Mg3Zr2TiN6", "space_group": "C2/m", "property": "large polarons", "method": {"name": "r²SCAN, by Fröhlich's model and Feynman's solution of it, from the band masses, the Born charges and the vibrations at Γ", "program": "dft", "known_error": "In our tests on six simple semiconductors and halides, the electrons' coupling lay within 20% of the value that follows from measurements in five (listed by Devreese, arXiv:cond-mat/0004497) and was half of it in CuCl (whose measured phonon we took from memory), and holes, edges of d or f bands and compounds of Pb, Bi or Po weren't tested."}, "notes": ["Masses are in electron masses, at the polar phonons' energy from each band edge, and α is the Fröhlich coupling. The model leaves out short-range forces, which can trap a carrier whatever its α.", "Here k is in the reciprocal vectors of the cell that is given."], "caution": "Some of these results are doubtful; see the notes after them.", "structure": {"cell": {"a": 13.66, "b": 3.15, "c": 6.25, "beta": 102.65}, "sites": [["Mg", "2a", 0, 0, 0], ["Mg", "4i", 0.3379, 0, 0.6682], ["Zr", "4i", 0.3354, 0, 0.1729], ["Ti", "2c", 0, 0, 0.5], ["N", "4i", 0.1583, 0, 0.5819], ["N", "4i", 0.1676, 0, 0.0782], ["N", "4i", 0.4985, 0, 0.2684]], "relaxed_in": "r²SCAN", "starting_structure": "a calculated one from the Alexandria database"}, "values": {"electron_frohlich_coupling": null, "electron_polaron_binding_meV": null, "electron_polaron_mass_m_e": null, "hole_frohlich_coupling": null, "hole_polaron_binding_meV": null, "hole_polaron_mass_m_e": null, "mean_longitudinal_polar_phonon_meV": null}, "ground_state": {"method": "r²SCAN", "program": "dft", "energy_above_hull_meV_per_atom": 31, "magnetic_order": "none"}, "notes_on_the_results": {"notes": ["A vibration at Γ is imaginary, at 185i cm⁻¹, so the crystal would distort. That vibration's kinetic energy is 66% Ti and 32% N.", "ε∞ is 8.45. What follows is for the undistorted crystal, and leaves out any vibration that stays imaginary with the long wave's own field. By the others, 1/ε∞ − 1/ε₀, as a mean over directions, is 0.111. The longitudinal polar modes that screen most lie between 44 and 87 meV. Of all this, only ε∞ counts as a value.", "Electrons, at the zone-boundary point k = (1, 0, 0): the conductivity mass is 0.46, and α uses ⟨√m⟩² = 0.52. Summed over the polar modes, α is 1.13, and with a mean phonon of 72 meV the length √(ħ/2mω) is 10.1 Å. The polaron is bound by 81.9 meV, and its mass is 0.58. With the band's anisotropy, the coupling is taken to add to the polaron's mass as α = 1.31 would in a round band. By direction and band, the masses run from about 0.31 to 1.8 or more, so one mass stands for them only roughly. None of these numbers for the electrons counts as a value, since the crystal would distort, and since in r²SCAN another valley at a point near k = (0.5, 0.5, 0), or a flat stretch of the band, lies within 0.05 eV of their edge, and the model leaves that out.", "Holes, at Γ: the conductivity mass is 0.61, and α uses ⟨√m⟩² = 0.68, over 2 bands. Summed over the polar modes, α is 1.30, and with a mean phonon of 71 meV the length √(ħ/2mω) is 8.8 Å. The polaron is bound by 94.6 meV, and its mass is 0.80. With the band's anisotropy, the coupling is taken to add to the polaron's mass as α = 1.45 would in a round band. By direction and band, the masses run from about 0.24 to 1.7 or more, so one mass stands for them only roughly. Another valley at a point near k = (0, 0.12, 0), 0.08 eV further from the gap, is left out. None of these numbers for the holes counts as a value, since the crystal would distort.", "With so narrow a calculated gap, ε∞ and a light band's mass can be far off, and the polarons' values with them.", "The remaining notes are on the crystal's structure and ground state.", "At its size, the gap in r²SCAN is typically 20 to 40% too narrow, by our tests, and can be under half the real one."]}, "run_times": {"this_property": ["r²SCAN DFPT Γ-point phonons, permittivity and Born charges with their ground state (12 atoms, 200 k-points, further k-points of its own for the field's response): 75 s on 16 vCPUs (Intel Xeon).", "r²SCAN single point with band energies, 8 runs (12 atoms, 80 k-points): from 7 s (bands at 22 k-points) to 18 s (bands at 105 k-points) on 4 vCPUs (Intel Xeon), summing to 86 s.", "Together these used 26 vCPU-minutes."]}}